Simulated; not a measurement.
{"formula": "La3BiO7", "space_group": "Cmcm", "property": "effective masses", "method": {"name": "r²SCAN without spin–orbit coupling or phonons, as the bare bands' conductivity masses, averaged over each edge's carriers at 300 K", "program": "The DFT code and BoltzTraP2 26.3.1", "known_error": "In our tests against HSE06 with spin–orbit coupling, r²SCAN's mean masses were 8% off for the electrons of 12 semiconductors and 13% off for the holes of nine, which were mostly too light."}, "notes": ["A carrier's mass is the harmonic mean over directions.", "The distance to the next band is the least at one k-point, among the states within 0.1 eV of the edge.", "Spin–orbit coupling on its heavy atoms can change the masses markedly.", "Coordinates of k are in the reciprocal axes of the conventional cell.", "The remaining notes are on the crystal's structure and ground state.", "The gap in r²SCAN is typically 20 to 30% too narrow, by our tests."], "structure": {"cell": {"a": 7.856, "b": 11.202, "c": 7.997}, "sites": [["La", "4a", 0, 0, 0], ["La", "8g", 0.2358, 0.2641, 0.25], ["Bi", "4b", 0, 0.5, 0], ["O", "4c", 0, 0.1348, 0.25], ["O", "4c", 0, 0.4314, 0.25], ["O", "4c", 0, 0.8719, 0.25], ["O", "16h", 0.198, 0.3763, 0.5275]], "relaxed_in": "r²SCAN", "starting_structure": "a calculated one from the Alexandria database"}, "values": {"electron_mass_mₑ": 0.89, "electron_masses_by_direction_mₑ": {"along b": 0.74, "along c": 0.96, "along a": 1.0}, "electron_density_of_states_mass_mₑ": 0.85, "effective_density_of_conduction_states_at_300_K_per_cm3": 2e+19, "conduction_bottom_at": "Γ", "distance_to_the_next_conduction_band_eV": 1.0, "hole_mass_mₑ": 2.5, "hole_masses_by_direction_mₑ": {"along a": 1.3, "along b": 3.4, "along c": 7.5}, "hole_density_of_states_mass_mₑ": 3.1, "effective_density_of_valence_states_at_300_K_per_cm3": 1.4e+20, "valence_top_at": "zone-boundary point k = (0, 1, 0)", "distance_to_the_next_valence_band_eV": 0.0}, "ground_state": {"method": "r²SCAN", "program": "dft", "energy_above_hull_meV_per_atom": 0, "magnetic_order": "none"}, "run_times": {"this_property": ["r²SCAN single point with band energies, 5 runs (22 atoms, 36 k-points): from 8 s (bands at 36 k-points) to 64 s (bands at 320 k-points) on 16 vCPUs, summing to 2.7 min.", "BoltzTraP2, band interpolation and Boltzmann transport (22 atoms, 5 bands, 385 irreducible k-points): 5 s on 4 vCPUs (AMD EPYC).", "Together these used 43 vCPU-minutes."]}}